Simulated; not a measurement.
{"material": "amorphous SiO₂/largely crystalline HfO₂ with an oxide layer of 50% La and 50% Sm", "family": "dipole layers between amorphous silica and largely crystalline hafnia", "design": {"dopant": "La", "codopant": "Sm", "share": 50}, "added_cations_1e14_per_cm2": {"La": 3.63, "Sm": 3.63}, "method": "Learned potentials made this structure. NEP89 quenched the two films, and PET-MAD relaxed them, and then, with every mass set to 25 u, melted the middle of the stack at 5000 K, held it at 3200 K for 4.5 ps, cooled it to 1400 K in 9 ps and then to 100 K, and relaxed it. r²SCAN in our DFT code at 500 eV (PAW, Γ point, dipole correction) then relaxed it for up to 12 steps, towards 0.12 eV/Å. Atoms tagged 0 stayed where the potentials put them, and those tagged 2 moved as one body. The undoped stacks' and crystalline oxides' values were calculated beforehand in our DFT code, with the same PAW files. A threshold shift is the vacuum step of a blank, which is the same stack with a layer of HfO₂, less this stack's. The learned potential is poor for open 4f shells, so it melted Y in place of Sm, and only the DFT relaxation tells the two apart. There Sm is trivalent, with its 4f electrons held in the core, so their levels are left out of the gap.", "check_against_measurements": "This method missed its check: for six elements, differences between mean shifts were 0.32 V off, where 0.25 was allowed and predicting no change gives 0.44. That supports a large change's direction, and not its size. The other quantities are unchecked. No measured shift was compared for Sm.", "limits": "There is no silicon channel, gate metal or fixed charge, and the layer was put at the interface by hand. The potentials have no explicit long-range electrostatics. PET-MAD's energies favour large dipoles more than r²SCAN's do, so it probably exaggerates differences between layers. The slab's free faces can set its gap. The melt's height is fixed by an assumed volume for each oxide, which the added thickness mostly repeats.", "note": "This is one small glass. Its step scatters from glass to glass by 0.6 to 1.2 V, depending on the layer, so only the mean of many is a prediction. A state's shares are as our DFT code divides it among the atoms, and another division would give other shares.", "caution": "Some of these results are doubtful; see the notes after them.", "zero_of_the_shifts": "The blank only adds HfO₂ to HfO₂, which should shift nothing, yet its vacuum step lies 0.26 ± 0.05 V from that of the stack with no layer, for an unknown cause. So the zero of these shifts is unsure by about that much, and those from the blank were mostly more negative than the measured ones.", "threshold_shift_of_all_cells_V": {"mean": -0.546, "standard_error": 0.072, "cells": 128, "mean_from_the_stack_with_no_layer": -0.282}, "r2SCAN": {"vacuum_step_hafnia_less_silica_eV": -0.463, "slab_gap_eV": 3.853, "highest_filled_state_shares": {"O": 0.94, "Si": 0.01, "Hf": 0.04, "Sm": 0.0, "La": 0.02}, "lowest_empty_state_shares": {"O": 0.61, "Si": 0.26, "Hf": 0.01, "Sm": 0.06, "La": 0.07}, "threshold_shift_V": -0.906, "largest_force_left_eV_per_angstrom": 0.112, "dopants": {"La": {"effective_coordination_number": 5.53, "oxygen_bond_angstrom": 2.461, "share_of_its_oxygens_on_Si": 0.27, "share_of_its_oxygens_on_Hf": 0.64}, "Sm": {"effective_coordination_number": 5.56, "oxygen_bond_angstrom": 2.337, "share_of_its_oxygens_on_Si": 0.44, "share_of_its_oxygens_on_Hf": 0.39}}, "Si_O_Si_bridges": 43, "oxygens_on_one_Si": 9, "O_O_bonds": 0}, "structure_from_the_learned_potentials": {"cell_angstrom": [10.5, 10.5, 29.0], "elements": "O O Si O O O O Si Si O O Si O O O Si O O Si Si Si O O Si O O O Si O O Si Si O O O O O Si Si O O O Si Si O O Si O O Si O O O O O O O O O Si O Si Si O O O O Si Si O O Si Hf O O O Hf Hf O O O Hf O Hf O Hf Hf O O Hf Hf O O O O Hf O O O O Hf Hf O Hf Hf O O O O O O O O O Hf Hf Hf Hf O O O O O Hf O O Hf O O O O Hf O O O Hf Hf O O O Hf O O O Sm Sm O O O La O O O O O Sm La O O O La Sm O La", "tags": "10001011101011000110110111110011001110110101000100010101111001010000100011221212111121222222212221121212211211221112122212211111111212221122122111111111111111111111", "positions_angstrom": [[1.283, 1.511, 9.368], [0.514, 7.755, 7.854], [7.578, 5.099, 5.893], [5.448, 2.96, 7.247], [8.134, 8.932, 9.666], [6.96, 9.418, 5.676], [7.534, 5.038, 12.953], [9.192, 7.813, 10.304], [2.613, 0.57, 9.254], [1.35, 4.02, 5.308], [9.458, 9.395, 13.097], [0.034, 3.964, 6.293], [10.37, 0.64, 11.265], [1.45, 9.522, 12.932], [3.249, 5.728, 5.539], [6.077, 6.374, 8.146], [7.47, 6.648, 5.319], [9.666, 6.526, 9.385], [10.22, 1.403, 9.849], [3.808, 7.034, 6.303], [5.135, 3.764, 10.961], [6.689, 3.466, 10.575], [5.039, 7.69, 5.474], [7.838, 2.393, 11.017], [8.673, 7.031, 11.635], [7.435, 0.895, 10.507], [5.644, 9.599, 10.023], [5.366, 6.782, 11.177], [6.71, 7.757, 7.58], [0.316, 5.029, 7.484], [7.057, 10.186, 9.481], [0.092, 9.725, 12.021], [4.504, 6.445, 7.677], [2.979, 3.756, 7.38], [7.877, 2.469, 12.634], [3.172, 10.449, 10.642], [8.581, 3.644, 14.959], [4.164, 3.02, 8.204], [7.504, 3.625, 13.779], [9.285, 2.69, 10.269], [4.05, 3.232, 5.056], [1.695, 5.969, 9.637], [5.555, 2.891, 5.641], [7.732, 6.648, 12.914], [9.461, 0.794, 8.487], [3.743, 1.508, 8.612], [9.966, 0.881, 6.957], [6.27, 7.254, 12.432], [0.534, 10.145, 6.645], [2.902, 4.169, 5.788], [2.411, 9.718, 8.384], [6.11, 6.484, 9.767], [6.595, 4.036, 5.128], [4.513, 2.82, 12.079], [0.008, 2.388, 6.681], [4.758, 10.035, 12.598], [4.149, 7.904, 11.203], [1.461, 6.659, 12.383], [0.021, 8.643, 10.758], [0.559, 6.25, 8.495], [9.084, 4.483, 5.727], [4.458, 9.571, 11.095], [1.488, 8.949, 7.298], [4.399, 3.876, 9.532], [8.576, 0.774, 6.147], [6.12, 1.372, 5.465], [6.996, 5.216, 7.428], [7.029, 0.372, 6.402], [1.629, 5.625, 11.215], [2.605, 8.134, 6.412], [6.599, 0.377, 8.026], [6.583, 7.89, 5.955], [9.421, 0.214, 19.625], [2.871, 9.001, 20.354], [6.562, 5.45, 23.936], [1.643, 0.202, 22.13], [3.819, 3.684, 19.856], [2.754, 8.949, 22.412], [0.445, 9.412, 19.43], [9.42, 3.701, 21.932], [4.243, 0.374, 18.896], [5.257, 7.088, 16.669], [6.347, 10.036, 17.82], [0.792, 3.382, 18.739], [4.12, 1.952, 23.9], [8.958, 2.529, 16.603], [0.167, 0.199, 23.517], [4.173, 0.203, 21.936], [9.368, 1.952, 23.892], [2.757, 1.952, 22.421], [8.004, 5.45, 22.408], [9.367, 5.455, 23.887], [6.563, 8.945, 23.937], [2.204, 10.497, 17.434], [1.311, 1.95, 23.944], [5.418, 0.196, 23.521], [4.17, 3.699, 21.937], [0.48, 5.005, 19.876], [3.837, 8.22, 17.644], [6.889, 3.698, 22.129], [7.27, 7.249, 19.228], [5.417, 7.197, 23.514], [5.583, 8.436, 19.926], [5.418, 3.698, 23.522], [8.006, 1.949, 22.414], [5.994, 3.31, 14.317], [4.643, 5.562, 15.572], [1.64, 3.7, 22.131], [0.514, 1.538, 19.525], [0.49, 2.837, 16.75], [9.417, 7.199, 21.925], [6.89, 0.198, 22.127], [5.305, 1.264, 16.0], [2.056, 7.492, 15.136], [6.018, 10.349, 19.7], [0.165, 3.7, 23.52], [0.256, 6.918, 20.0], [2.754, 5.452, 22.414], [1.309, 5.452, 23.938], [9.421, 0.204, 21.929], [5.261, 6.189, 18.59], [4.168, 7.197, 21.93], [6.562, 1.946, 23.94], [4.411, 10.209, 16.857], [2.815, 2.03, 20.353], [1.837, 7.073, 18.817], [2.201, 0.21, 19.479], [5.537, 3.125, 19.227], [7.144, 7.434, 17.246], [2.792, 3.646, 18.157], [7.958, 9.211, 20.163], [0.165, 7.199, 23.512], [7.588, 5.431, 20.177], [1.636, 7.2, 22.12], [4.12, 8.948, 23.887], [8.004, 8.949, 22.406], [7.524, 3.548, 19.376], [7.784, 1.68, 20.241], [6.888, 7.199, 22.119], [1.312, 8.947, 23.937], [3.81, 7.301, 19.617], [9.369, 8.95, 23.882], [4.118, 5.452, 23.892], [3.072, 2.71, 14.647], [0.029, 7.742, 14.057], [3.357, 8.67, 13.863], [9.256, 7.193, 18.866], [7.183, 3.335, 17.366], [2.004, 4.197, 11.687], [8.142, 9.568, 16.027], [10.266, 8.809, 15.953], [9.31, 3.473, 18.505], [9.374, 1.014, 15.344], [3.187, 5.508, 20.378], [5.199, 8.73, 15.49], [4.718, 1.416, 13.854], [1.184, 1.104, 15.335], [8.839, 0.668, 17.826], [4.795, 5.3, 11.596], [3.246, 10.428, 15.029], [3.415, 4.593, 13.649], [1.517, 8.342, 17.114], [8.348, 7.196, 14.275], [5.021, 3.447, 16.691]]}, "structure_after_r2SCAN": {"cell_angstrom": [10.5, 10.5, 29.0], "elements": "O O Si O O O O Si Si O O Si O O O Si O O Si Si Si O O Si O O O Si O O Si Si O O O O O Si Si O O O Si Si O O Si O O Si O O O O O O O O O Si O Si Si O O O O Si Si O O Si Hf O O O Hf Hf O O O Hf O Hf O Hf Hf O O Hf Hf O O O O Hf O O O O Hf Hf O Hf Hf O O O O O O O O O Hf Hf Hf Hf O O O O O Hf O O Hf O O O O Hf O O O Hf Hf O O O Hf O O O Sm Sm O O O La O O O O O Sm La O O O La Sm O La", "tags": "10001011101011000110110111110011001110110101000100010101111001010000100011221212111121222222212221121212211211221112122212211111111212221122122111111111111111111111", "positions_angstrom": [[1.292, 1.498, 9.373], [0.514, 7.755, 7.854], [7.578, 5.099, 5.893], [5.448, 2.96, 7.247], [8.131, 8.87, 9.677], [6.96, 9.418, 5.676], [7.435, 4.889, 13.004], [9.151, 7.715, 10.317], [2.622, 0.566, 9.26], [1.35, 4.02, 5.308], [9.348, 9.284, 13.004], [0.034, 3.964, 6.293], [10.344, 0.534, 11.2], [1.371, 9.391, 12.907], [3.249, 5.728, 5.539], [6.077, 6.374, 8.146], [7.47, 6.648, 5.319], [9.668, 6.463, 9.376], [10.23, 1.382, 9.839], [3.808, 7.034, 6.303], [5.106, 3.709, 10.988], [6.667, 3.41, 10.611], [5.039, 7.69, 5.474], [7.855, 2.35, 10.983], [8.624, 6.864, 11.62], [7.431, 0.849, 10.486], [5.634, 9.537, 9.92], [5.312, 6.681, 11.127], [6.71, 7.757, 7.58], [0.316, 5.029, 7.484], [7.063, 10.141, 9.464], [0.022, 9.638, 11.996], [4.504, 6.445, 7.677], [2.979, 3.756, 7.38], [8.043, 2.39, 12.573], [3.194, 10.42, 10.631], [8.756, 3.517, 14.905], [4.164, 3.02, 8.204], [7.609, 3.435, 13.783], [9.29, 2.662, 10.226], [4.05, 3.232, 5.056], [1.785, 5.968, 9.518], [5.555, 2.891, 5.641], [7.639, 6.488, 12.888], [9.461, 0.794, 8.487], [3.743, 1.508, 8.612], [9.966, 0.881, 6.957], [6.2, 7.139, 12.398], [0.534, 10.145, 6.645], [2.902, 4.169, 5.788], [2.411, 9.718, 8.384], [6.132, 6.401, 9.76], [6.595, 4.036, 5.128], [4.472, 2.759, 12.08], [0.008, 2.388, 6.681], [4.826, 9.81, 12.508], [4.13, 7.816, 11.041], [1.822, 6.547, 12.234], [0.002, 8.49, 10.789], [0.559, 6.25, 8.495], [9.084, 4.483, 5.727], [4.462, 9.473, 11.0], [1.488, 8.949, 7.298], [4.406, 3.856, 9.535], [8.576, 0.774, 6.147], [6.12, 1.372, 5.465], [6.996, 5.216, 7.428], [7.029, 0.372, 6.402], [1.797, 5.51, 11.057], [2.605, 8.134, 6.412], [6.599, 0.377, 8.026], [6.583, 7.89, 5.955], [9.477, -0.452, 19.382], [2.93, 8.268, 20.158], [6.651, 4.739, 23.73], [1.732, -0.509, 21.924], [3.872, 2.976, 19.672], [2.843, 8.238, 22.206], [0.502, 8.713, 19.199], [9.508, 2.989, 21.725], [4.287, -0.294, 18.836], [5.382, 6.692, 16.452], [6.386, 9.574, 17.64], [0.869, 2.676, 18.602], [4.208, 1.241, 23.694], [8.994, 2.171, 16.426], [0.256, -0.513, 23.311], [4.262, -0.508, 21.73], [9.457, 1.24, 23.685], [2.846, 1.24, 22.214], [8.092, 4.738, 22.202], [9.455, 4.743, 23.681], [6.652, 8.234, 23.73], [2.251, 9.932, 17.334], [1.399, 1.239, 23.738], [5.507, -0.515, 23.315], [4.259, 2.988, 21.73], [0.627, 4.318, 19.729], [3.901, 7.677, 17.438], [6.978, 2.986, 21.923], [7.432, 6.619, 19.003], [5.506, 6.486, 23.308], [5.69, 7.762, 19.682], [5.506, 2.987, 23.316], [8.094, 1.238, 22.207], [6.194, 2.904, 14.365], [4.688, 5.263, 15.28], [1.729, 2.989, 21.924], [0.556, 0.838, 19.4], [0.52, 2.254, 16.611], [9.506, 6.487, 21.718], [6.979, -0.513, 21.92], [5.158, 0.945, 16.02], [2.035, 6.906, 14.899], [6.087, 9.712, 19.546], [0.254, 2.988, 23.313], [0.387, 6.221, 19.828], [2.842, 4.74, 22.208], [1.398, 4.741, 23.732], [9.51, -0.508, 21.723], [5.356, 5.56, 18.233], [4.257, 6.486, 21.724], [6.651, 1.235, 23.734], [4.42, 9.774, 16.758], [2.823, 1.365, 20.156], [1.962, 6.354, 18.632], [2.247, -0.482, 19.368], [5.6, 2.488, 19.049], [7.263, 7.008, 17.068], [2.858, 3.033, 17.972], [8.059, 8.505, 19.934], [0.254, 6.488, 23.305], [7.658, 4.779, 19.989], [1.725, 6.489, 21.913], [4.209, 8.236, 23.68], [8.092, 8.237, 22.2], [7.581, 2.895, 19.252], [7.811, 0.948, 20.032], [6.976, 6.488, 21.913], [1.4, 8.235, 23.73], [3.924, 6.619, 19.385], [9.458, 8.239, 23.675], [4.207, 4.741, 23.685], [2.968, 2.428, 14.551], [0.037, 7.443, 13.787], [3.492, 8.196, 13.702], [9.412, 6.461, 18.638], [7.26, 2.936, 17.252], [1.853, 4.033, 11.499], [8.105, 9.222, 15.761], [10.409, 8.639, 15.658], [9.384, 2.803, 18.446], [9.161, 0.716, 15.106], [3.354, 4.822, 20.175], [5.298, 8.377, 15.324], [4.677, 1.185, 13.803], [1.073, 0.43, 15.194], [8.965, 0.088, 17.598], [4.68, 5.243, 11.574], [3.239, 9.956, 14.933], [3.094, 4.384, 13.686], [1.522, 7.75, 16.981], [8.262, 7.077, 14.225], [5.073, 3.17, 16.597]]}, "notes_on_the_results": {"known_limit": "Where our DFT code holds a lanthanide's 4f shell in the core, it uses pslibrary's PAW files with an added f projector. That projector was set by agreement with VASP, so a repeat in VASP isn't wholly independent. "}, "run_times": ["melt and quench of 2 cells with the learned potential PET-MAD, 64 runs (164 atoms): 2,513 to 6,662 s each on 4 vCPUs (AMD EPYC, Intel Xeon).", "r²SCAN relaxation in our DFT code, 128 runs (164 atoms): 166 to 1,082 s each on 16 vCPUs (AMD EPYC, Intel Xeon).", "HSE06 single point in our DFT code, 4 runs (164 atoms): 564 to 1,004 s each on 16 vCPUs (AMD EPYC, Intel Xeon)."]}